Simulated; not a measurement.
{"formula": "CsAgSiO3", "space_group": "C2/m", "property": "refractive index and optical absorption", "method": {"name": "r²SCAN by independent particles, moved to HSE06's gap, without excitons, local fields, phonons or spin–orbit coupling", "program": "dft", "known_error": "In our tests on 54 crystals with direct gaps over 1.2 eV, it missed the refractive index measured below the gap by 3% on average, while Abbe numbers were about a quarter too high, and absorption near the edge was often only half the measured."}, "notes": ["The onsets share the error of HSE06's gap. In our tests on 80 compounds of Cu or Ag, HSE06 missed the measured gap by 0.35 eV on average, and was usually too narrow.", "The remaining notes are on the crystal's structure and ground state.", "r²SCAN puts Cu's and Ag's filled d levels too high, so such a compound's gap is typically 0.8 to 1.5 eV too narrow, and can close."], "values": {"refractive_index_at_long_wavelengths": 1.67, "electronic_permittivity": 2.8, "refractive_index_at_589_nm": 1.7, "refractive_index_at_589_nm_by_polarisation": {"at 12° from a": 1.64, "at 16° from c": 1.71, "along b": 1.76}, "birefringence_at_long_wavelengths": 0.099, "birefringence_at_589_nm": 0.121, "abbe_number": 30, "onset_of_direct_absorption_at_1_per_μm_eV": 4.29, "onset_above_band_gap_eV": 0.65, "onset_of_direct_absorption_at_10_per_μm_eV": 5.29, "direct_absorption_at_589_nm_per_μm": 0, "efficiency_of_an_ideal_solar_cell_0.5_μm_thick_by_direct_absorption_percent": 0.1}, "structure": {"cell": {"a": 12.446, "b": 6.106, "c": 7.696, "beta": 117.65}, "sites": [["Cs", "4i", 0.1824, 0, 0.6709], ["Ag", "4g", 0, 0.2513, 0], ["Si", "4i", 0.4666, 0, 0.6236], ["O", "4i", 0.3972, 0, 0.3752], ["O", "8j", 0.061, 0.2749, 0.2978]], "relaxed_in": "r²SCAN", "starting_structure": "a calculated one from the Alexandria database"}, "ground_state": {"method": "r²SCAN", "program": "dft", "energy_above_hull_meV_per_atom": 85, "magnetic_order": "none"}, "notes_on_the_results": {"notes": ["Every transition is moved up by 0.95 eV, which makes the least direct gap 3.64 eV, as in HSE06. That is also its band gap.", "The transition across r²SCAN's least direct gap, at Γ, is weak: its Kane energy 2|p|²/m is 0.08 eV, as a mean over polarisations. The first transition at that point whose mean Kane energy is 1 eV or more lies 1.67 eV higher.", "Direct absorption that is under 1 per μm, but can still matter in a thick piece, begins at the least direct gap of 3.64 eV.", "Some polarisation reaches 1 per μm at 3.91 eV, and at 5.43 eV all of them do, a spread of 1.52 eV. The first polarisation lies along b and the last nearly perpendicular to the bc plane, 90° apart.", "Up to 11 eV, the mean ε₂, smoothed by 0.1 eV, has peaks of 3.2 at 5.5 eV and 2.7 at 7.1 eV."]}, "run_times": {"this_property": ["HSE06 single point with band energies (12 atoms, 36 k-points, bands at 2 k-points): 9 s on 16 vCPUs (AMD EPYC).", "r²SCAN single point with independent-particle optics (12 atoms, 72 k-points, 36-point k-mesh for the optics, 100 bands, k·p interpolation between the k-points): 21 s on 4 vCPUs (AMD EPYC).", "r²SCAN single point with independent-particle optics (12 atoms, 72 k-points, 1 k-point for the optics, 23 empty bands): 10 s on 4 vCPUs (AMD EPYC).", "Together these used 4.5 vCPU-minutes."]}}